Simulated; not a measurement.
{"material": "amorphous Ni₅₉Al₂₂Nb₁₂W₇", "family": "amorphous metals", "design": {"base": "Ni", "second": "Nb", "second_percent": 12, "third": "Al", "third_percent": 22, "fourth": "W", "fourth_percent": 7}, "nominal_atomic_percent": {"Al": 22.0, "Nb": 12.0, "Ni": 59.0, "W": 7.0}, "method": "The learned potential PET-MAD-S 1.6 cooled 6 melts of about 100 atoms (starting temperature 2000 to 2300 K) at 22 to 25 K/ps, with its pressure corrected to DFT's, to 45% of their starting temperature, and then to 300 K in a few ps. r²SCAN then relaxed each glass's atoms and volume at 0 K. So fast a quench leaves more disorder than a real glass has, and the composition may really crystallise or unmix. VASP then calculated the cells in r²SCAN at one k-point, without spin. A cell counts as relaxed if no force is over 0.15 eV/Å. For the moduli, our DFT code relaxed the atoms of each cell further, to a tolerance of 0.01 eV/Å, in r²SCAN at one k-point, at VASP's volume and with spin treated as in VASP. In the cells that gave moduli, no atom moved by more than 0.06 Å. Our DFT code then relaxed the atoms again under each of six strains, at ±1%. A cell gives no moduli if an atom then moves by over 0.15 Å. The cells that stay elastic may be stiffer than the others. A standard error from two or three cells can be far too small. One k-point is coarse for a metal, so a finer mesh could move the moduli either way. The moduli are Voigt's averages, an upper bound. Neighbours are counted within the mean of their solid-angle shells, and their means are over the atoms. The mean bond length is over all those pairs. The check against measurements used each kind of bond's median instead, and not this mean. In the list of neighbours alone, the pairs of Nb with any metal are instead counted up to the first minimum in each pair's radial distribution function, pooled over our metallic glasses: 3.70 Å for Al–Nb, 3.90 Å for Nb–Nb, 3.58 Å for Nb–Ni and 3.88 Å for Nb–W. Those minima are broad, and cutoffs that were 0.1 Å shorter would lower the count around Nb by 2%. The longest of those pairs needn't touch. The solid-angle shells leave out a large atom's furthest neighbours, so the mean coordination number is under this list's average of 12.8, and the mean bond length is shorter than it would be over this list's pairs. Counts up to those minima weren't in the check against measurements. The formation energy is from the elements' crystals and molecules, whose runs had their own cutoff and k-meshes, with no correction.", "check_against_measurements": {"summary": "Against measurements on amorphous metals, this method's mean error, and its root-mean-square error in a change, were: density 3% high and 9% (31 cases); Young's modulus 9% low and 17% (58 cases, and 2 with no value). Over amorphous materials of all sorts, they were 1% high and 2% for 50 bond lengths, and 1% high and 13% for 53 coordination numbers. No formation energy or thermal conductivity was compared. Magnetisations were compared almost only for alloys rich in Fe, Co and Ni. The spins start parallel, so a dilute alloy can keep a moment here and really be no ferromagnet, as Co₄₅Y₅₅ did, with 0.12 T. Moduli for which DFT relaxed the atoms under strain, as here, weren't compared with measurements. In those that were, a learned potential proposed how the atoms shift, which relaxes them less fully, and so gives stiffer values. So this record's method is probably further below measured moduli, on average, than that comparison shows.", "properties": {"density": {"bar": "missed, with an error in a change of 9%, against a bar of 5.5% and 80% for predicting no change", "least_change_taken_as_resolved": "10%"}, "Young's modulus": {"bar": "unchecked", "least_change_taken_as_resolved": "22%"}}}, "density_g_per_cm3": {"mean": 8.554, "standard_error": 0.012, "cells": 6}, "youngs_modulus_gpa": {"mean": 132.966, "standard_error": 4.254, "cells": 3}, "mean_coordination": {"mean": 12.337, "standard_error": 0.055, "cells": 6}, "mean_bond_length_angstrom": {"mean": 2.642, "standard_error": 0.002, "cells": 6}, "formation_energy_ev_per_atom": {"mean": -0.237, "standard_error": 0.002, "cells": 6}, "reuss_lower_bound_on_youngs_modulus_gpa": 122.17, "neighbours": {"Al": {"Al": {"number": 1.909, "median_distance_angstrom": 2.801}, "Nb": {"number": 1.871, "median_distance_angstrom": 2.971}, "Ni": {"number": 8.265, "median_distance_angstrom": 2.497}, "W": {"number": 0.818, "median_distance_angstrom": 2.802}}, "Nb": {"Al": {"number": 3.431, "median_distance_angstrom": 2.971}, "Nb": {"number": 1.5, "median_distance_angstrom": 3.121}, "Ni": {"number": 9.639, "median_distance_angstrom": 2.669}, "W": {"number": 1.111, "median_distance_angstrom": 2.966}}, "Ni": {"Al": {"number": 3.082, "median_distance_angstrom": 2.497}, "Nb": {"number": 1.96, "median_distance_angstrom": 2.669}, "Ni": {"number": 5.983, "median_distance_angstrom": 2.55}, "W": {"number": 0.969, "median_distance_angstrom": 2.607}}, "W": {"Al": {"number": 2.571, "median_distance_angstrom": 2.802}, "Nb": {"number": 1.905, "median_distance_angstrom": 2.966}, "Ni": {"number": 8.167, "median_distance_angstrom": 2.607}, "W": {"number": 1.19, "median_distance_angstrom": 2.735}}}, "notes_on_the_results": {"remarks": ["Cell 2 gave no elastic constants. An atom moved by over 0.15 Å under a strain of 1%, which doesn't count as elastic.", "Cell 4 gave no elastic constants. An atom moved by over 0.15 Å under a strain of 1%, which doesn't count as elastic.", "Cell 5 gave no elastic constants. An atom moved by over 0.15 Å under a strain of 1%, which doesn't count as elastic."]}, "run_times": ["melt and quench on the learned potential PET-MAD-S 1.6, 6 runs (100 atoms): 4,103 to 4,353 s each on 4 vCPUs (Intel Xeon).", "tight r²SCAN relaxation in our DFT code, 6 runs (100 atoms): 33 to 76 s each on 16 vCPUs (AMD EPYC, Intel Xeon).", "r²SCAN relaxations in our DFT code at a strain of each sign, 29 runs (100 atoms): 49 to 146 s each on 16 vCPUs (AMD EPYC, Intel Xeon)."]}